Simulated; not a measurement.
{"formula": "Cs2LiIr(CN)6", "space_group": "Fm-3m", "property": "dielectric response", "method": {"name": "r²SCAN perturbation theory, at 0 K", "program": "dft"}, "notes": ["The indices and the reflectance, at normal incidence, hold well below the gap and above the vibrations, and the polarisability is by Clausius and Mossotti's relation.", "Tensors have x along a and y in the plane of a and b, and a Born tensor is that of the atom at its site's listed position, with a row for each direction of the field.", "The listed frequencies are harmonic, at Γ and transverse, with each degenerate set given once, and a negative one is imaginary. Stability away from Γ wasn't calculated.", "The values leave out spin–orbit coupling.", "The remaining notes are on the crystal's structure and ground state.", "The gap in r²SCAN is typically 20 to 30% too narrow, by our tests.", "With spin–orbit coupling a gap in r²SCAN is usually too narrow, so it needn't be nearer the real one than the gap without."], "caution": "Some of these results are doubtful; see the notes after them.", "structure": {"cell": {"a": 10.719}, "sites": [["Cs", "8c", 0.25, 0.25, 0.25], ["Li", "4a", 0, 0, 0], ["Ir", "4b", 0.5, 0.5, 0.5], ["C", "24e", 0.3127, 0, 0], ["N", "24e", 0.2043, 0, 0]], "relaxed_in": "r²SCAN", "starting_structure": "a measured one from the Crystallography Open Database"}, "values": {"static_permittivity": null, "electronic_permittivity": 2.6, "ionic_permittivity": null, "refractive_index": 1.61, "principal_refractive_indices": [1.614, 1.614, 1.614], "birefringence": 0.0, "reflectance_below_the_gap": 0.055, "electronic_polarisability_Å3_per_formula_unit": 25.6, "static_permittivity_tensor": null, "electronic_permittivity_tensor": [[2.6, 0, 0], [0, 2.6, 0], [0, 0, 2.6]], "born_charges_e": [{"site": "Cs", "mean": 1.27}, {"site": "Li", "mean": 1.47}, {"site": "Ir", "mean": -1.13}, {"site": "C", "mean": 0.45, "tensor": [[0.97, 0, 0], [0, 0.19, 0], [0, 0, 0.19]]}, {"site": "N", "mean": -0.93, "tensor": [[-1.36, 0, 0], [0, -0.71, 0], [0, 0, -0.71]]}], "infrared_active_frequencies_cm-1": [25, 153, 324, 419, 537, 2191], "permittivity_that_each_adds": null, "other_optical_frequencies_cm-1": [-49, 28, 131, 190, 333, 471, 472, 495, 502, 2205, 2242], "highest_polar_longitudinal_frequency_cm-1": 2196}, "ground_state": {"method": "r²SCAN", "program": "dft", "energy_above_hull_meV_per_atom": 14, "magnetic_order": "none"}, "notes_on_the_results": {"notes": ["The static permittivity is too unsure to count as a result. A vibration at Γ is imaginary, at 49i cm⁻¹, so in r²SCAN the crystal would distort, unless zero-point motion or heat holds it. The ions' response holds only at a minimum. Moving the atoms along the vibration at 49i cm⁻¹ would lower the space group to I4/m, R-3 or C2/m, or further, depending on how its components are combined. As calculated, the static permittivity would be 15.1.", "The lowest optical vibration's kinetic energy is 75% N and 25% C, and the highest one's 58% C and 42% N.", "The structure's symmetry forbids piezoelectricity."], "on_the_method": {"known_error": "In our tests against measurements, in r²SCAN, electronic permittivities under 5, in transition metals' compounds, were typically 10% off (4 crystals)."}}, "run_times": {"this_property": ["r²SCAN DFPT Γ-point phonons, permittivity and Born charges with their ground state (16 atoms, 3×3×3 k-mesh, further k-points of its own for the field's response): 54 s on 4 vCPUs (Intel Xeon 6975P-C)."]}}